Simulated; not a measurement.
{"formula": "KNp(SO4)2", "space_group": "P-1", "property": "electric field gradients and quadrupole couplings", "method": {"name": "r²SCAN+U (U = 1 eV on Np)", "program": "dft", "known_error": "In our tests on 74 crystals, none a known magnet or with a U, 83 quadrupole couplings lay typically 10% from the measured ones, but small ones can be far off, and in four salts with nearly degenerate d orbitals Fe's Mössbauer splittings were mostly 1.6 to 3 times too large."}, "notes": ["The gradients are for atoms at rest. Vzz is the tensor's principal value of largest size. A coupling is the size of eQVzz/h, for the isotope's tabulated quadrupole moment Q (Stone, IAEA, INDC(NDS)-0833, 2021). A site's number counts its element's sites in the structure's order.", "Spin–orbit coupling is left out, which can move the gradients at and beside Np. In our tests it moved some heavy elements' by next to nothing, and Bi's in Bi₂Se₃ by over half.", "The gradients are those of the magnetic state, whose order, uneven filling of the orbitals or slight distortion can give a site a gradient or an asymmetry that the structure's symmetry forbids. Where it makes a site's atoms differ, the largest is given. An NQR line leaves out the hyperfine field of that order, which would split it.", "The remaining notes are on the crystal's structure and ground state.", "The ground state's moments on neptunium are the spins alone, without the orbital moments that spin–orbit coupling brings. The real moments on neptunium, and their order, may be quite different, or they may vanish.", "With spin–orbit coupling a gap in r²SCAN+U is usually too narrow, so it needn't be nearer the real one than the gap without.", "r²SCAN+U can choose the wrong magnetic order, or give one to a crystal that really has none."], "caution": "Some of these results are doubtful; see the notes after them.", "structure": {"cell": {"a": 5.44, "b": 7.008, "c": 8.392, "alpha": 86.29, "beta": 88.02, "gamma": 88.44}, "sites": [["K", "2i", 0.2479, 0.3479, 0.1808], ["Np", "2i", 0.318, 0.1802, 0.697], ["S", "2i", 0.2239, 0.6928, 0.5471], ["S", "2i", 0.2408, 0.8274, 0.0706], ["O", "2i", 0.0153, 0.7158, 0.1039], ["O", "2i", 0.0273, 0.2263, 0.4789], ["O", "2i", 0.2152, 0.549, 0.6823], ["O", "2i", 0.2313, 0.9253, 0.9109], ["O", "2i", 0.269, 0.9611, 0.1988], ["O", "2i", 0.327, 0.6108, 0.401], ["O", "2i", 0.3912, 0.8513, 0.5794], ["O", "2i", 0.4614, 0.6961, 0.0776]], "relaxed_in": "r²SCAN+U (U = 1 eV on Np)", "starting_structure": "a measured one from the Crystallography Open Database"}, "values": {"sites": {"K": {"Vzz_1e21_V_per_m2": 1.93, "asymmetry": 0.48, "Vzz_axis": "at 85° to its shortest bond (to O)", "isotope": "39K", "quadrupole_coupling_size_MHz": 2.82, "highest_NQR_line_MHz": 1.46}, "Np": {"Vzz_1e21_V_per_m2": null}, "S1": {"Vzz_1e21_V_per_m2": -1.17, "asymmetry": 0.96, "isotope": "33S", "quadrupole_coupling_size_MHz": 1.96, "highest_NQR_line_MHz": 1.12}, "S2": {"Vzz_1e21_V_per_m2": 0.61, "asymmetry": 0.38, "isotope": "33S", "quadrupole_coupling_size_MHz": 1.02, "highest_NQR_line_MHz": 0.521}, "O1": {"Vzz_1e21_V_per_m2": 13.4, "asymmetry": 0.2, "isotope": "17O", "quadrupole_coupling_size_MHz": 8.33, "highest_NQR_line_MHz": 2.48}, "O2": {"Vzz_1e21_V_per_m2": 13.6, "asymmetry": 0.11, "isotope": "17O", "quadrupole_coupling_size_MHz": 8.43, "highest_NQR_line_MHz": 2.52}, "O3": {"Vzz_1e21_V_per_m2": 13.4, "asymmetry": 0.16, "isotope": "17O", "quadrupole_coupling_size_MHz": 8.29, "highest_NQR_line_MHz": 2.48}, "O4": {"Vzz_1e21_V_per_m2": 13.8, "asymmetry": 0.11, "isotope": "17O", "quadrupole_coupling_size_MHz": 8.56, "highest_NQR_line_MHz": 2.56}, "O5": {"Vzz_1e21_V_per_m2": 13.1, "asymmetry": 0.17, "isotope": "17O", "quadrupole_coupling_size_MHz": 8.09, "highest_NQR_line_MHz": 2.41}, "O6": {"Vzz_1e21_V_per_m2": 13.0, "asymmetry": 0.21, "isotope": "17O", "quadrupole_coupling_size_MHz": 8.02, "highest_NQR_line_MHz": 2.38}, "O7": {"Vzz_1e21_V_per_m2": 13.2, "asymmetry": 0.19, "isotope": "17O", "quadrupole_coupling_size_MHz": 8.18, "highest_NQR_line_MHz": 2.43}, "O8": {"Vzz_1e21_V_per_m2": 13.0, "asymmetry": 0.19, "isotope": "17O", "quadrupole_coupling_size_MHz": 8.08, "highest_NQR_line_MHz": 2.41}}}, "ground_state": {"method": "r²SCAN+U", "program": "dft", "energy_above_hull_meV_per_atom": 0, "magnetic_order": "ferromagnetic", "kind_of_order_is_decided_in_this_method": false}, "notes_on_the_results": {"notes": ["In 10²¹ V/m², Vzz comes out as −14.8 (asymmetry 0.88) at Np. That isn't given as a value, since the f shell may be partly filled, and this calculation can't be relied on for which of its orbitals are filled.", "Where the asymmetry is near 1, Vzz's sign and axis say little.", "The remaining notes are on the crystal's structure and ground state.", "The magnetic order is undecided, since the lowest states are too close to rank with confidence.", "The gap depends on the order: in r²SCAN+U and on the same k-points, another state, with opposed spins and no net moment, has a gap that is 0.06 eV wider.", "The electrons with a U may settle in several states, and this is the lowest that a search found in this cell."]}, "run_times": {"this_property": ["r²SCAN+U single point with electric field gradients (24 atoms, 120 k-points, spin-polarised): 64 s on 16 vCPUs (AMD EPYC)."]}}